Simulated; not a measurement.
{"formula": "SrMnCr2O8", "space_group": "P-3m1", "property": "electric field gradients and quadrupole couplings", "method": {"name": "r²SCAN+U (U = 1.7 eV on Mn and 1 eV on Cr)", "program": "dft", "known_error": "In our tests on 74 crystals, none a known magnet or with a U, 83 quadrupole couplings lay typically 10% from the measured ones, but small ones can be far off, and in four salts with nearly degenerate d orbitals Fe's Mössbauer splittings were mostly 1.6 to 3 times too large."}, "notes": ["The gradients are for atoms at rest. Vzz is the tensor's principal value of largest size. A coupling is the size of eQVzz/h, for the isotope's tabulated quadrupole moment Q (Stone, IAEA, INDC(NDS)-0833, 2021). A site's number counts its element's sites in the structure's order.", "The gradients are those of the magnetic state, whose order, uneven filling of the orbitals or slight distortion can give a site a gradient or an asymmetry that the structure's symmetry forbids. Where it makes a site's atoms differ, the largest is given. An NQR line leaves out the hyperfine field of that order, which would split it.", "The remaining notes are on the crystal's structure and ground state.", "In our tests on oxides of divalent Mn or Ni, the gap in r²SCAN with a U was mostly too narrow, by up to 1.8 eV.", "r²SCAN+U can choose the wrong magnetic order, or give one to a crystal that really has none."], "caution": "The crystal's structure or ground state is in some doubt; see the notes after the results.", "values": {"sites": {"Sr": {"Vzz_1e21_V_per_m2": -11.0, "asymmetry": 0.0, "isotope": "87Sr", "quadrupole_coupling_size_MHz": 81.4, "highest_NQR_line_MHz": 13.6}, "Mn": {"Vzz_1e21_V_per_m2": -2.3, "asymmetry": 0.0, "Vzz_axis": "along c", "isotope": "55Mn", "quadrupole_coupling_size_MHz": 18.3, "highest_NQR_line_MHz": 5.5}, "Cr": {"Vzz_1e21_V_per_m2": 1.88, "asymmetry": 0.0, "isotope": "53Cr", "quadrupole_coupling_size_MHz": 6.81, "highest_NQR_line_MHz": 3.41}, "O1": {"Vzz_1e21_V_per_m2": 2.34, "asymmetry": 0.0, "isotope": "17O", "quadrupole_coupling_size_MHz": 1.45, "highest_NQR_line_MHz": 0.435}, "O2": {"Vzz_1e21_V_per_m2": 4.76, "asymmetry": 0.04, "isotope": "17O", "quadrupole_coupling_size_MHz": 2.95, "highest_NQR_line_MHz": 0.884}}}, "structure": {"cell": {"a": 5.464, "c": 6.912}, "sites": [["Sr", "1a", 0, 0, 0], ["Mn", "1b", 0, 0, 0.5], ["Cr", "2d", "1/3", "2/3", 0.2259], ["O", "2d", "1/3", "2/3", 0.992], ["O", "6i", 0.1677, 0.8323, 0.3005]], "relaxed_in": "r²SCAN+U (U = 1.7 eV on Mn and 1 eV on Cr)", "starting_structure": "a calculated one from the Alexandria database"}, "ground_state": {"method": "r²SCAN+U", "program": "dft", "energy_above_hull_meV_per_atom": 65, "magnetic_order": "ferromagnetic", "kind_of_order_is_decided_in_this_method": false}, "notes_on_the_results": {"notes": ["By Löwdin's projections, Mn's d orbitals hold 5.13 electrons, and dxy + dx²−y² − (dxz + dyz)/2 − dz² is −0.01, with z along the axis of Vzz. These counts move charge from anions to cations, so they compare only between sites with like neighbours, and to about 0.03 electron. A positive imbalance makes Vzz more positive, but uneven p orbitals, which aren't counted, often outweigh it.", "The remaining notes are on the crystal's structure and ground state.", "The magnetic order is undecided, since the lowest states are too close to rank with confidence.", "The gap depends on the order: in r²SCAN+U and on the same k-points, another state, with opposed spins and no net moment, has a gap that is 0.08 eV wider."]}, "run_times": {"this_property": ["r²SCAN+U single point with electric field gradients (12 atoms, 288 k-points, spin-polarised): 34 s on 4 vCPUs (AMD EPYC).", "r²SCAN+U single point (12 atoms, 288 k-points, spin-polarised): 42 s on 4 vCPUs (AMD EPYC).", "Together these used 5.1 vCPU-minutes."]}}